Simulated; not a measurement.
{"formula": "PdCu5", "space_group": "C2/m", "property": "electric field gradients and quadrupole couplings", "method": {"name": "r²SCAN", "program": "our DFT code", "known_error": "In our tests on 74 crystals, 83 quadrupole couplings of various elements lay typically 10% from the measured ones, and within 25% four times in five, though small ones can be far off."}, "notes": ["The gradients are for atoms at rest. Vzz is the tensor's principal value of largest size. A coupling is the size of eQVzz/h, for the isotope's tabulated quadrupole moment Q (Stone, IAEA, INDC(NDS)-0833, 2021). A site's number counts its element's sites in the structure's order.", "The gradient at Pd is what is left of large parts that cancel. In our repeats of gradients over 0.3 × 10²¹ V/m² that passed our other checks, our DFT code's and VASP's sizes differed by over a quarter at 3 of 36 sites of Pd and 12 of 55 of Pt."], "caution": "Some of these results are doubtful; see the notes after them.", "structure": {"cell": {"a": 8.109, "b": 3.639, "c": 5.169, "beta": 108.13}, "sites": [["Pd", "2a", 0, 0, 0], ["Cu", "2c", 0, 0, 0.5], ["Cu", "4i", 0.3286, 0, 0.6596], ["Cu", "4i", 0.3345, 0, 0.1747]], "relaxed_in": "r²SCAN", "starting_structure": "a calculated one from the Alexandria database"}, "values": {"sites": {"Pd": {"Vzz_1e21_V_per_m2": -1.33, "asymmetry": 0.15, "isotope": "105Pd", "quadrupole_coupling_size_MHz": 21.2, "highest_NQR_line_MHz": 6.33}, "Cu1": {"Vzz_1e21_V_per_m2": -1.97, "asymmetry": 0.31, "Vzz_axis": "along c (towards a neighbouring Pd)", "isotope": "63Cu", "quadrupole_coupling_size_MHz": 10.5, "highest_NQR_line_MHz": 5.31}, "Cu2": {"Vzz_1e21_V_per_m2": 1.67, "asymmetry": 0.26, "Vzz_axis": "at 44° to its shortest bond (to Cu)", "isotope": "63Cu", "quadrupole_coupling_size_MHz": 8.88, "highest_NQR_line_MHz": 4.49}, "Cu3": {"Vzz_1e21_V_per_m2": 1.09, "asymmetry": 0.92, "Vzz_axis": "at 32° to its shortest bond (to Cu)", "isotope": "63Cu", "quadrupole_coupling_size_MHz": 5.79, "highest_NQR_line_MHz": 3.28}}}, "ground_state": {"method": "r²SCAN", "program": "our DFT code", "energy_above_hull_meV_per_atom": 6, "magnetic_order": "none"}, "notes_on_the_results": {"notes": ["By Löwdin's projections, Cu1's d orbitals hold 9.80 electrons, and dxy + dx²−y² − (dxz + dyz)/2 − dz² is 0.00, with z along the axis of Vzz; Cu2's d orbitals hold 9.80 electrons, and dxy + dx²−y² − (dxz + dyz)/2 − dz² is 0.00, with z along the axis of Vzz; Cu3's d orbitals hold 9.80 electrons, and dxy + dx²−y² − (dxz + dyz)/2 − dz² is 0.00, with z along the axis of Vzz. These counts move charge from anions to cations, so they compare only between sites with like neighbours, and to about 0.03 electron. A positive imbalance makes Vzz more positive, but uneven p orbitals, which aren't counted, often outweigh it.", "At Pd, a coarser mesh of k-points may change the gradient by up to a quarter, or by 0.04 × 10²¹ V/m² where it is small.", "Where the asymmetry is near 1, Vzz's sign and axis say little."]}, "run_times": {"this_property": ["Our DFT code, r²SCAN single point with electric field gradients, 2 runs (6 atoms): 24 s (2,800 k-points) and 44 s (6,534 k-points) on 16 vCPUs (AMD EPYC).", "Our DFT code, r²SCAN single point (6 atoms, 1,280 k-points): 49 s on 4 vCPUs (AMD EPYC).", "Together these used 21 vCPU-minutes."]}}